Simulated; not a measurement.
{"material": "amorphous Nd₀.₉Sc₀.₁O₁.₅ on GaN", "family": "amorphous insulators on GaN and silicon carbide", "design": {"channel": "GaN", "host": "Nd", "guest": "Sc", "share": 0.1, "nitrogen": 0}, "what": "one cell of amorphous Nd₀.₉Sc₀.₁O₁.₅", "formula": "Nd34Sc4O57", "method": "Quenched from the melt with the learned potential PET-MAD, which also gave the vibrations, and relaxed with its cell in r²SCAN (our DFT code). The gap with vibrations is from one snapshot, so its difference from the gap at rest is noisy. A gap is at Γ. It passes over one filled level for every 20 anions, and up to as many empty ones that are spread over fewer than ten atoms. The optical permittivity is from r²SCAN in VASP.", "check_against_measurements": {"summary": "Barriers for holes were compared with 18 photoemission values from three groups, mostly of simple oxides on GaN. A change of insulator within one group's values was 0.63 eV off, against 1.03 eV for predicting no change, but among the metal oxides alone it was hardly better than predicting no change. Barriers for electrons failed the same check (1.6 eV off, no better than no change), and oxynitrides, the interface's own dipole and the other properties are unchecked.", "properties": {"barrier for holes": {"bar": "missed, with an error in a change of 0.63 eV, where 0.5 was allowed and predicting no change gives 1.03", "least_change_taken_as_resolved": "0.65 eV"}}, "failed": {"barrier for electrons": "an error in a change of 1.63 eV, against a bar of 0.50 and 1.60 for predicting no change"}}, "known_limit": "Against 12 measured cases on GaN and SiC, ten of this method's conduction edges were within about 0.8 eV, as often high as low. MgO's was about 3 eV too low, and that of an oxide of Al and Ti 1.5 eV too high. So a change in the barrier for electrons between insulators was no better than predicting none. Where our DFT code holds a lanthanide's 4f shell in the core, it uses pslibrary's PAW files with an added f projector. That projector was set by agreement with VASP, so a repeat in VASP isn't wholly independent.", "caveats": ["The learned potential treated Nd as La. DFT has Nd with its 4f shell in the core, so the edges leave out any 4f levels.", "By our own rule, a cell is partly crystallised if its cations' strongest Bragg peak is over half a perfect crystal's. Glassy ones have 0.15 to 0.4 of it, and some lie between.", "The hybrid's gaps of these glasses can miss those of real films by about 2 eV either way. Silica's is 9.9 eV against a measured 8.9 (Afanas'ev and Stesmans, 2000), and MgO's barriers on GaN are 2.3 eV for holes and 0.1 for electrons, against a measured 1.2 and 2.8 (Supardan and colleagues, 2019)."], "quench_ps": 13.8, "partly_crystallised": false, "density_g_cm3": 6.154, "optical_permittivity_zz": 4.054, "gap_ev": {"r2scan": 3.417, "hse06": 4.349, "dielectric_dependent_pbe0": 5.053, "dielectric_dependent_pbe0_with_vibrations": 4.874}, "cations": {"Nd": {"anions_around": 6.088, "median_bond_angstrom": 2.386}, "Sc": {"anions_around": 5.0, "median_bond_angstrom": 2.049}}, "largest_force_left_ev_angstrom": 0.039, "structure_from_learned_potential": {"lattice_angstrom": [[11.988, 0.0, 0.0], [0.0, 11.988, 0.0], [0.0, 0.0, 11.988]], "sites_fractional": [["O", 0.5958, 0.043, 0.1004], ["Nd", 0.1093, 0.6362, 0.0131], ["Sc", 0.2607, 0.2332, 0.293], ["O", 0.0173, 0.8688, 0.5447], ["Nd", 0.1098, 0.3196, 0.0392], ["Sc", 0.3614, 0.4201, 0.1368], ["O", 0.2429, 0.8805, 0.3102], ["O", 0.2704, 0.4039, 0.3137], ["Nd", 0.6195, 0.3036, 0.2803], ["O", 0.93, 0.0988, 0.4347], ["Nd", 0.1781, 0.0959, 0.8322], ["Nd", 0.8368, 0.942, 0.767], ["Nd", 0.3603, 0.8806, 0.6839], ["O", 0.3737, 0.4867, 0.5469], ["O", 0.3221, 0.1558, 0.7236], ["Nd", 0.5662, 0.8872, 0.9694], ["O", 0.069, 0.2562, 0.856], ["Nd", 0.8851, 0.8082, 0.3982], ["Nd", 0.3478, 0.6024, 0.7319], ["O", 0.5, 0.2876, 0.6469], ["O", 0.4382, 0.9677, 0.8504], ["O", 0.2048, 0.8024, 0.0793], ["O", 0.2527, 0.9461, 0.5354], ["O", 0.2352, 0.7275, 0.6308], ["Nd", 0.0807, 0.0513, 0.5381], ["O", 0.0125, 0.4763, 0.9421], ["Nd", 0.8394, 0.4541, 0.0541], ["Nd", 0.1579, 0.9885, 0.1776], ["Nd", 0.7361, 0.1152, 0.4949], ["O", 0.9824, 0.3906, 0.1681], ["O", 0.3146, 0.0806, 0.2386], ["Sc", 0.3021, 0.8703, 0.9585], ["O", 0.7593, 0.2953, 0.4192], ["Nd", 0.7216, 0.1552, 0.0031], ["Nd", 0.63, 0.6147, 0.2779], ["O", 0.7341, 0.8008, 0.6971], ["Nd", 0.8992, 0.4998, 0.5164], ["O", 0.9244, 0.7813, 0.8661], ["O", 0.2058, 0.4905, 0.1007], ["Nd", 0.3115, 0.3018, 0.5903], ["O", 0.2669, 0.6377, 0.346], ["O", 0.745, 0.5121, 0.6364], ["O", 0.4124, 0.909, 0.0845], ["O", 0.1152, 0.1896, 0.2128], ["Nd", 0.3893, 0.0076, 0.4096], ["Nd", 0.426, 0.3415, 0.8632], ["O", 0.4746, 0.7241, 0.6416], ["O", 0.3015, 0.2872, 0.0126], ["O", 0.7382, 0.1072, 0.7016], ["O", 0.6954, 0.4726, 0.1859], ["O", 0.2731, 0.4102, 0.7494], ["Nd", 0.5725, 0.4591, 0.5918], ["O", 0.0054, 0.0595, 0.7218], ["Nd", 0.6485, 0.944, 0.2593], ["Nd", 0.5488, 0.5975, 0.9802], ["O", 0.0138, 0.396, 0.4], ["O", 0.5905, 0.1081, 0.36], ["O", 0.7432, 0.6127, 0.9553], ["O", 0.206, 0.8953, 0.816], ["O", 0.2543, 0.1748, 0.4483], ["O", 0.0109, 0.6498, 0.4056], ["O", 0.5481, 0.4739, 0.3945], ["O", 0.1681, 0.6296, 0.8299], ["Nd", 0.0948, 0.5176, 0.2826], ["Nd", 0.9285, 0.2534, 0.3023], ["O", 0.7716, 0.2343, 0.1704], ["Nd", 0.831, 0.7757, 0.0538], ["Nd", 0.0827, 0.4567, 0.7677], ["Nd", 0.3656, 0.7601, 0.2097], ["O", 0.7356, 0.9285, 0.445], ["Nd", 0.8943, 0.2372, 0.7598], ["O", 0.945, 0.6397, 0.1187], ["O", 0.4224, 0.2784, 0.2131], ["O", 0.4144, 0.7342, 0.921], ["Nd", 0.5295, 0.1104, 0.7319], ["O", 0.7402, 0.6826, 0.4261], ["O", 0.2324, 0.035, 0.0094], ["Nd", 0.8009, 0.6341, 0.7708], ["O", 0.8379, 0.8782, 0.221], ["O", 0.627, 0.7592, 0.1177], ["O", 0.8119, 0.3057, 0.9184], ["Sc", 0.376, 0.5146, 0.3784], ["O", 0.9624, 0.3618, 0.6445], ["O", 0.5134, 0.5096, 0.7973], ["Nd", 0.4131, 0.1228, 0.0746], ["O", 0.7543, 0.9602, 0.9367], ["O", 0.5448, 0.1898, 0.9144], ["Nd", 0.0736, 0.7713, 0.7308], ["O", 0.5004, 0.8392, 0.3474], ["O", 0.4782, 0.4336, 0.0205], ["Nd", 0.6129, 0.8029, 0.5392], ["O", 0.9717, 0.6047, 0.676], ["O", 0.505, 0.9787, 0.5828], ["Nd", 0.1753, 0.7657, 0.4558], ["O", 0.4387, 0.5685, 0.21]]}, "structure_after_r2scan": {"lattice_angstrom": [[11.74, 0.019, -0.794], [0.019, 11.461, 0.012], [-0.794, 0.012, 12.077]], "sites_fractional": [["O", 0.5799, 0.0569, 0.102], ["Nd", 0.0768, 0.6359, 0.0047], ["Sc", 0.2567, 0.2271, 0.2831], ["O", 0.0524, 0.8576, 0.5311], ["Nd", 0.0613, 0.2989, 0.0383], ["Sc", 0.3434, 0.4376, 0.1067], ["O", 0.2482, 0.8748, 0.3216], ["O", 0.254, 0.3875, 0.3467], ["Nd", 0.6169, 0.3045, 0.289], ["O", 0.9502, 0.0993, 0.4369], ["Nd", 0.1678, 0.1068, 0.8298], ["Nd", 0.8545, 0.948, 0.799], ["Nd", 0.3978, 0.8693, 0.6962], ["O", 0.364, 0.5097, 0.5312], ["O", 0.2214, 0.1761, 0.6698], ["Nd", 0.5575, 0.8985, 0.974], ["O", 0.0374, 0.2566, 0.8512], ["Nd", 0.897, 0.8055, 0.409], ["Nd", 0.3451, 0.6035, 0.7706], ["O", 0.4662, 0.2966, 0.6444], ["O", 0.4868, 0.0075, 0.8219], ["O", 0.1884, 0.7872, 0.0879], ["O", 0.2836, 0.9315, 0.5412], ["O", 0.2452, 0.7231, 0.6496], ["Nd", 0.1193, 0.0487, 0.5469], ["O", 0.9559, 0.4914, 0.9034], ["Nd", 0.8231, 0.4597, 0.0668], ["Nd", 0.1472, 0.9738, 0.1737], ["Nd", 0.779, 0.1222, 0.5025], ["O", 0.9736, 0.3866, 0.1757], ["O", 0.317, 0.0695, 0.2355], ["Sc", 0.2731, 0.8383, 0.9519], ["O", 0.7813, 0.3118, 0.4199], ["Nd", 0.7215, 0.1534, 0.0181], ["Nd", 0.623, 0.6209, 0.2862], ["O", 0.7785, 0.8049, 0.6936], ["Nd", 0.8901, 0.4863, 0.5174], ["O", 0.9434, 0.7782, 0.8999], ["O", 0.175, 0.4649, 0.0881], ["Nd", 0.2759, 0.3278, 0.5561], ["O", 0.2599, 0.6314, 0.3242], ["O", 0.7514, 0.4685, 0.6783], ["O", 0.4009, 0.8947, 0.071], ["O", 0.1009, 0.176, 0.1997], ["Nd", 0.3919, 0.0024, 0.418], ["Nd", 0.4223, 0.3288, 0.8417], ["O", 0.51, 0.7008, 0.6413], ["O", 0.2966, 0.2391, 0.9494], ["O", 0.7625, 0.1255, 0.6997], ["O", 0.6593, 0.4893, 0.1537], ["O", 0.2648, 0.4239, 0.7303], ["Nd", 0.5531, 0.4913, 0.6197], ["O", 0.0179, 0.9942, 0.7259], ["Nd", 0.6516, 0.9491, 0.2676], ["Nd", 0.556, 0.5951, 0.9919], ["O", 0.0204, 0.398, 0.4158], ["O", 0.6057, 0.1199, 0.3667], ["O", 0.7402, 0.6224, 0.953], ["O", 0.241, 0.9119, 0.8026], ["O", 0.2645, 0.1589, 0.4357], ["O", 0.0225, 0.6492, 0.4073], ["O", 0.5523, 0.4758, 0.3962], ["O", 0.1932, 0.6773, 0.8702], ["Nd", 0.0846, 0.5198, 0.2856], ["Nd", 0.9319, 0.2532, 0.3098], ["O", 0.7579, 0.2486, 0.1848], ["Nd", 0.8246, 0.7799, 0.0678], ["Nd", 0.0813, 0.4399, 0.7686], ["Nd", 0.3554, 0.7612, 0.2149], ["O", 0.7492, 0.9308, 0.4506], ["Nd", 0.8415, 0.3019, 0.7783], ["O", 0.944, 0.6283, 0.1354], ["O", 0.3985, 0.2904, 0.1937], ["O", 0.4354, 0.7499, 0.8954], ["Nd", 0.5649, 0.1286, 0.7066], ["O", 0.7559, 0.6647, 0.4404], ["O", 0.2017, 0.0153, 0.0082], ["Nd", 0.8264, 0.6276, 0.787], ["O", 0.8364, 0.8829, 0.2342], ["O", 0.6333, 0.7593, 0.1181], ["O", 0.8591, 0.2818, 0.9741], ["Sc", 0.3755, 0.507, 0.3706], ["O", 0.9565, 0.3488, 0.6459], ["O", 0.5229, 0.5034, 0.8045], ["Nd", 0.3857, 0.11, 0.0768], ["O", 0.7593, 0.9585, 0.9607], ["O", 0.6049, 0.2356, 0.8754], ["Nd", 0.0838, 0.7887, 0.7199], ["O", 0.5252, 0.8168, 0.3414], ["O", 0.3966, 0.4766, 0.9669], ["Nd", 0.6358, 0.8027, 0.5432], ["O", 0.9823, 0.6029, 0.6797], ["O", 0.5275, 0.9688, 0.5834], ["Nd", 0.1988, 0.7467, 0.4651], ["O", 0.4273, 0.5713, 0.1964]]}, "run_times": ["r²SCAN and HSE06 on the channel's crystal in our DFT code (4 atoms): 11 s on 16 vCPUs (Intel Xeon).", "melt, quench and vibrations of the glass with PET-MAD, 6 runs (95 atoms): 1,651 to 2,562 s each on 4 vCPUs (AMD EPYC).", "r²SCAN relaxation of the glass in our DFT code, 6 runs (95 atoms): 391 to 532 s each on 16 vCPUs (AMD EPYC, Intel Xeon).", "levels of the glass in our DFT code, once with HSE06 and twice with dielectric-dependent PBE0, 6 runs (95 atoms): 216 to 703 s each on 16 vCPUs (AMD EPYC, Intel Xeon).", "melt and quench of the insulator on the channel with PET-MAD, 10 runs (277 atoms): 896 to 1,455 s each on 16 vCPUs (AMD EPYC, Intel Xeon).", "r²SCAN relaxation of the stack in our DFT code, 10 runs (367 atoms): 586 to 1,243 s each on 16 vCPUs (AMD EPYC, Intel Xeon)."]}